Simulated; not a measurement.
{"formula": "Li3Fe(BO3)2", "space_group": "P-1", "property": "magnetic ordering temperature, exchange couplings and magnons", "method": {"name": "r²SCAN+U (U = 2.5 eV on Fe) fit to collinear orders' energies, with a classical Monte Carlo", "program": "The DFT code and UppASD 6.0.2", "known_error": "On oxides and fluorides with a U it was mostly too low, and came within a quarter of the measured ordering temperature for 7 of 9 in our first test but only 1 of 11 in a second, where it gave 0.1 to 2 times the measured one, and it was far too high for a ferromagnetic iodide."}, "notes": ["The couplings are from the energies of collinear orders, with the relaxed crystal held. 16 runs were made, in cells of up to 48 atoms. The k-meshes have 24 to 48 points.", "The magnons are from linear spin-wave theory without anisotropy.", "The Curie–Weiss temperature is much rougher than an ordering temperature, and can have the wrong sign where couplings compete.", "A coupling's neighbours are the number of such pairs that an atom of its first site has, on average.", "With the same couplings, quantum spins S would have mean-field and Curie–Weiss temperatures (S + 1)/S times as large as these classical ones.", "With a U the couplings and magnons may still be too strong. Classical spins order too low, which can hide that in the temperature.", "The remaining notes are on the crystal's structure and ground state.", "In our tests on oxides, the gap in r²SCAN with a U missed measured ones by 0.5 eV on average, and was about as often too wide as too narrow.", "r²SCAN+U can choose the wrong magnetic order, or give one to a crystal that really has none."], "caution": "The crystal's structure or ground state is in some doubt; see the notes after the results.", "values": {"neel_temperature_K": 7.0, "mean_field_temperature_K": 16, "curie_weiss_temperature_K": -19, "model_keeps_the_order": true, "magnon_bandwidth_meV": 1.8, "fastest_magnon_speed_km_per_s": 0.97, "slowest_magnon_speed_km_per_s": 0.26, "mean_spins_with_what_they_induce_μB": {"Fe": 5.0}, "chief_couplings": [{"pair": "Fe–Fe", "distance_Å": 3.83, "neighbours": 1, "spins": "opposed", "J_meV": -1.47}, {"pair": "Fe–Fe", "distance_Å": 4.71, "neighbours": 1, "spins": "opposed", "J_meV": -0.41}, {"pair": "Fe–Fe", "distance_Å": 4.98, "neighbours": 2, "spins": "opposed", "J_meV": -1.28}, {"pair": "Fe–Fe", "distance_Å": 5.0, "neighbours": 1, "spins": "parallel", "J_meV": -0.04}, {"pair": "Fe–Fe", "distance_Å": 5.64, "neighbours": 1, "spins": "parallel", "J_meV": -0.28}, {"pair": "Fe–Fe", "distance_Å": 6.22, "neighbours": 2, "spins": "opposed", "J_meV": -0.07}]}, "structure": {"cell": {"a": 4.983, "b": 6.218, "c": 7.898, "alpha": 75.09, "beta": 89.48, "gamma": 89.63}, "sites": [["Li", "2i", 0.1684, 0.2587, 0.3894], ["Li", "2i", 0.1764, 0.9655, 0.7393], ["Li", "2i", 0.3223, 0.0973, 0.0736], ["Fe", "2i", 0.3511, 0.4476, 0.7312], ["B", "2i", 0.1642, 0.6773, 0.0865], ["B", "2i", 0.3363, 0.8312, 0.4277], ["O", "2i", 0.115, 0.3211, 0.9117], ["O", "2i", 0.2034, 0.9913, 0.3129], ["O", "2i", 0.2192, 0.7206, 0.5878], ["O", "2i", 0.2889, 0.5155, 0.2187], ["O", "2i", 0.3044, 0.8305, 0.968], ["O", "2i", 0.3953, 0.2262, 0.6006]], "relaxed_in": "r²SCAN+U (U = 2.5 eV on Fe)", "starting_structure": "a calculated one from the Alexandria database"}, "ground_state": {"method": "r²SCAN+U", "program": "dft", "energy_above_hull_meV_per_atom": 30, "magnetic_order": "antiferromagnetic"}, "notes_on_the_results": {"notes": ["They are fitted to E = −Σ J e·e over pairs of unit vectors, so a positive J favours parallel spins. There are 7 couplings, out to 6.3 Å, which take in those of longer bonds. Of the couplings, 1 is too small to tell from none, and taken as none. The fit misses the energies by 0.02 meV per spin, where those energies span 4.6 meV per spin.", "All of one atom's couplings add up to: Fe +4.25 meV. In such a sum each counts as positive where it favours this order. In the model, parallel spins lie 4.6 meV per spin above this order, with the structure held.", "In the model this order is stable against every small turn, so no spiral, canting or other order lies lower.", "The remaining notes are on the crystal's structure and ground state.", "Another structure of this formula, one from the Materials Project in space group P2_1/c, lies 20 meV per atom below the crystal."]}, "run_times": {"this_property": ["r²SCAN+U single point, 16 runs (spin-polarised): from 10 s to 56 s (both of those: 48 atoms, 24 k-points) on 16 vCPUs, summing to 5.3 min.", "UppASD, classical Heisenberg Monte Carlo temperature scan with the model's ground state and spin waves (4 spins and 16 couplings per cell, supercells of some thousands of spins): 20 s on 16 vCPUs (AMD EPYC).", "Together these used 90 vCPU-minutes."]}}